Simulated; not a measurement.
{"formula": "YWN3", "space_group": "C2/c", "property": "point defect", "of": {"defect": "Cr on W's site"}, "method": {"name": "HSE06 supercell at one k-point, with the atoms held where r²SCAN left them after a search in PBEsol, and corrected for its size", "program": "VASP 6.6.1, with our DFT code for the band gap and the permittivities, and pydefect 0.10.1 for the correction", "known_error": "Twelve levels of V to Ni in five semiconductors, none an oxide or halide, lay 0.2 eV too near the valence band on average and up to 0.75."}, "notes": ["Charges from +4 to −2 were calculated, in a supercell of 60 atoms whose images lie 9.5 Å apart. There, at one mean-value k-point, away from Γ, VASP relaxed 33 defect structures with PBEsol, and then, with r²SCAN, the best at each charge that the defect held. A relaxation stops, often at its first step in the second functional, once it is predicted to gain under 4 meV more in the first or 8 meV in the second, and that gain is counted. One that runs out of steps may have up to 50 meV left. The size correction (after Kumagai and Oba) uses a static permittivity of 13.3 to 17.0 by axis.", "Where Cr has a partly filled d or f shell, its levels are less sure, since its structures and spins come from semilocal functionals, and a hybrid too can misplace such a shell.", "An electron that might trap itself beside it wasn't sought. Only the nearest neighbours are listed, so longer bonds may be left out.", "The remaining notes are on the crystal's structure and ground state.", "The gap in r²SCAN is typically 20 to 30% too narrow, by our tests."], "caution": "Some of these results are doubtful; see the notes after them.", "structure": {"cell": {"a": 10.997, "b": 9.484, "c": 6.237, "beta": 111.24}, "sites": [["Y", "4e", 0, 0.0893, 0.25], ["Y", "4e", 0, 0.7059, 0.25], ["W", "8f", 0.2091, 0.4093, 0.2321], ["N", "8f", 0.1112, 0.1097, 0.6535], ["N", "8f", 0.133, 0.2417, 0.154], ["N", "8f", 0.143, 0.5011, 0.4436]], "relaxed_in": "r²SCAN", "starting_structure": "a calculated one from the Materials Project"}, "values": {"host_band_gap_eV": 3.38, "stable_charges": null, "transition_levels": [{"charges": "+3/0", "above_valence_band_eV": null, "below_conduction_band_eV": null}, {"charges": "0/-1", "above_valence_band_eV": 1.97, "below_conduction_band_eV": 1.41}, {"charges": "-1/-2", "above_valence_band_eV": 2.55, "below_conduction_band_eV": 0.83}]}, "ground_state": {"method": "r²SCAN", "program": "our DFT code", "energy_above_hull_meV_per_atom": 14, "magnetic_order": "none"}, "notes_on_the_results": {"notes": ["VASP then ran HSE06 on seven of the defect's structures and on the perfect cell, with the atoms held. Those are the states that were stable in r²SCAN or might become so, with any other spin that lay lowest in PBEsol but that neither of the two could hold, and the hybrid hasn't tested any other charge. The valence-band top is the perfect cell's highest level, moved by r²SCAN's step from its k-point to the true top, and the gap of 3.4 eV is HSE06's by our DFT code. These values leave out spin–orbit coupling, which narrows the ground state's gap by 0.02 eV.", "The study in r²SCAN has these doubts. The closed shell at a charge of +2 came out unstable beside a stable open one, from whose structure it wasn't started. So a lower form or spin of it may have been missed, and its energy and levels aren't settled. The hybrid ran only on its structures, so a level beside a charge of +2 isn't settled here either.", "As the Fermi level rises through the gap, the defect's charge seems to go from +3 to 0, then −1, then −2. (+3/0) isn't settled, and came out 0.79 eV above the valence-band top and 2.58 eV below the conduction-band bottom. It takes more than one electron at once (negative U), and there the charge +2 lies 0.45 eV higher and +1 lies 0.28 eV higher. (0/−1) lies 1.97 eV above the valence-band top and 1.41 eV below the conduction-band bottom. (−1/−2) lies 2.55 eV above the valence-band top and 0.83 eV below the conduction-band bottom.", "Counting from the valence-band top, the study from r²SCAN's energies, in the same gap, has (+3/0) at 0.68 eV; (0/−1) at 2.30 eV; (−1/−2) at 2.78 eV. Not all of that study's levels are settled.", "At a charge of 0, it has 4 N at 1.65 to 1.84 Å, where W had 4 N at 1.78 to 1.93 Å. At a charge of −1, with one unpaired electron and 77% of the atoms' spin on one Cr, it has 4 N at 1.66 to 1.89 Å, where W had 4 N at 1.78 to 1.93 Å. At a charge of −2, with two unpaired electrons and 83% of the atoms' spin on one Cr, it has 4 N at 1.73 to 1.90 Å, where W had 4 N at 1.78 to 1.93 Å. At a charge of +3, with one unpaired electron and 79% of the atoms' spin on one Cr, it has 5 N at 1.71 to 2.03 Å, where W had 4 N at 1.78 to 1.93 Å, and lies 0.9 Å off the site, and one N atom has moved 1.8 Å off its site, and two N have formed a bond of 1.28 Å.", "At a charge of +3, HSE06 leaves a force of 4.0 eV/Å, net of any in the perfect cell, on an atom, so that state might gain up to some tenths of an eV by relaxing.", "HSE06 often makes so wide a gap too narrow, by a few tenths of an eV or, in the widest, by over 2 eV, so levels may lie further from one edge or both than is given, and one just inside the true gap may be missed.", "The remaining notes are on the crystal's structure and ground state.", "The crystal lies 14 meV per atom above another structure of this formula, one from our own calculations in space group Pnma."]}, "run_times": {"this_property": ["Our DFT code, r²SCAN single point (20 atoms, 36 k-points): 11 s on 4 vCPUs (Intel Xeon 6975P-C).", "Our DFT code, HSE06 single point with band energies (20 atoms, 36 k-points, bands at 7 k-points): 3.3 min on 16 vCPUs (AMD EPYC).", "Our DFT code, r²SCAN single point with band energies (20 atoms, 75 k-points, bands at 4 k-points): 19 s on 4 vCPUs (Intel Xeon Platinum 8488C).", "Our DFT code, r²SCAN DFPT Γ-point phonons, permittivity and Born charges with their ground state (20 atoms, 48 k-points, further k-points of its own for the field's response): 5 s on one H100 GPU.", "pydefect, finite-size charge corrections, 45 runs: 2 to 4 s each on 4 vCPUs, summing to 1.9 min.", "Its runs, timed or not, include those on the perfect crystal, and the semilocal search for the defect's structures."]}}